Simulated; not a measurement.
{"formula": "Ti3Ta3Si4", "space_group": "Amm2", "property": "surface energy and work function", "of": {"face": "(1 1 3)", "terminations": ["Ti, with 2 Si at 0.10 Å beneath it as cut", "Ta, with Ti at 0.74 Å beneath it as cut"]}, "method": {"name": "r²SCAN on a slab", "program": "dft", "known_error": "In our r²SCAN tests, work functions were 0.2 eV too low on average and up to 0.7 (37 faces of 16 crystals), and five elements' mean surface energies within 21% of measurement; compounds' are untested."}, "notes": ["The surface stress is rough: in our test on one face of a metal, it went from 0.8 to 1.9 N/m with the mesh and the thickness.", "The slab's two sides differ, so its energy and stress are their means, and any pair of numbers is in the order of the terminations.", "The slab is bare and stoichiometric. A learned potential (PET-OMat) chose its cut and starting positions, from which r²SCAN relaxed it, with its middle held. A reconstruction may have been missed, and no other thickness was tried.", "The values leave out spin–orbit coupling."], "structure": {"cell": {"a": 3.438, "b": 9.414, "c": 9.46}, "sites": [["Ti", "2a", 0, 0, 0], ["Ti", "4d", 0, 0.1721, 0.3288], ["Ta", "2a", 0, 0, 0.6556], ["Ta", "4e", 0.5, 0.2495, 0.579], ["Si", "2b", 0.5, 0, 0.201], ["Si", "2b", 0.5, 0, 0.4511], ["Si", "4e", 0.5, 0.1276, 0.8312]], "relaxed_in": "r²SCAN", "starting_structure": "a guess, made by putting other elements into another crystal's structure, and relaxing or resizing it with learned potentials", "slab": {"atoms": 50, "thickness_A": 11.3, "surface_cell": {"a": 7.51, "b": 9.58, "gamma": 70.6}}}, "values": {"mean_surface_energy_J_per_m2": 2.38, "work_function_eV": [4.38, 4.04], "mean_tensile_surface_stress_averaged_over_directions_N_per_m": 2.1, "outer_atoms_move_out_from_slab_middle_A": [{"Ti": -0.2}, {"Ta": -0.35}]}, "ground_state": {"method": "r²SCAN", "program": "dft", "energy_above_hull_meV_per_atom": 0, "magnetic_order": "none"}, "notes_on_the_results": {"notes": ["The cut breaks 17.7 Ti–Ta (3.01 to 3.49 Å), 13.3 Ti–Si (2.55 to 2.65 Å), 10.3 Ta–Si (2.59 to 2.67 Å), 5.9 Ta–Ta (3.00 to 3.44 Å) and 1.5 Si–Si (2.37 Å) bonds per nm², for the two new faces together.", "Another cut of this face gives 2.38 J/m², as the mean of its two sides."]}, "run_times": {"this_property": ["The learned potential PET-OMat, first guess at the structure, which DFT may not use (10 atoms): 7 s on 4 vCPUs (Intel Xeon).", "The learned potential PET-OMat, screening and relaxations of candidate slabs, 3 runs (at most 112 atoms): from 45 s (1 face) to 2.9 min (14 faces) on 16 vCPUs, summing to 4.4 min.", "r²SCAN relaxation in a fixed cell, 6 runs (cell with vacuum): from 43 s (20 atoms, 66 k-points, 5 steps) to 2.2 min (50 atoms, 20 k-points, 5 steps) on 16 vCPUs, summing to 7.6 min.", "r²SCAN single point, 10 runs: from 19 s (10 atoms, 1,344 k-points) to 2.2 min (30 atoms, 96 k-points, cell with vacuum) on 16 vCPUs, summing to 11 min.", "Together these used 6.2 vCPU-hours.", "These runs were for 6 cuts of its faces together."]}}